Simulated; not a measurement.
{"formula": "LaY3Pd12", "space_group": "P4/mmm", "property": "electric field gradients and quadrupole couplings", "method": {"name": "r²SCAN", "program": "our DFT code", "known_error": "In our tests on 74 crystals, 83 quadrupole couplings of various elements lay typically 10% from the measured ones, and within 25% four times in five, though small ones can be far off."}, "notes": ["The gradients are for atoms at rest. Vzz is the tensor's principal value of largest size. A coupling is the size of eQVzz/h, for the isotope's tabulated quadrupole moment Q (Stone, IAEA, INDC(NDS)-0833, 2021). A site's number counts its element's sites in the structure's order."], "caution": "Some of these results are doubtful; see the notes after them.", "structure": {"cell": {"a": 4.121, "c": 16.49}, "sites": [["La", "1a", 0, 0, 0], ["Y", "1b", 0, 0, 0.5], ["Y", "2g", 0, 0, 0.2538], ["Pd", "1c", 0.5, 0.5, 0], ["Pd", "1d", 0.5, 0.5, 0.5], ["Pd", "2h", 0.5, 0.5, 0.2526], ["Pd", "4i", 0, 0.5, 0.1299], ["Pd", "4i", 0, 0.5, 0.3765]], "relaxed_in": "r²SCAN", "starting_structure": "a calculated one from the Alexandria database"}, "values": {"sites": {"La": {"Vzz_1e21_V_per_m2": -1.41, "asymmetry": 0.0, "Vzz_axis": "along c", "isotope": "139La", "quadrupole_coupling_size_MHz": 7.04, "highest_NQR_line_MHz": 1.51}, "Y1": {"Vzz_1e21_V_per_m2": null}, "Y2": {"Vzz_1e21_V_per_m2": 0.03}, "Pd1": {"Vzz_1e21_V_per_m2": -14.2, "asymmetry": 0.0, "isotope": "105Pd", "quadrupole_coupling_size_MHz": 226, "highest_NQR_line_MHz": 67.9}, "Pd2": {"Vzz_1e21_V_per_m2": -9.94, "asymmetry": 0.0, "isotope": "105Pd", "quadrupole_coupling_size_MHz": 159, "highest_NQR_line_MHz": 47.6}, "Pd3": {"Vzz_1e21_V_per_m2": -9.76, "asymmetry": 0.0, "isotope": "105Pd", "quadrupole_coupling_size_MHz": 156, "highest_NQR_line_MHz": 46.7}, "Pd4": {"Vzz_1e21_V_per_m2": -11.7, "asymmetry": 0.11, "isotope": "105Pd", "quadrupole_coupling_size_MHz": 187, "highest_NQR_line_MHz": 55.9}, "Pd5": {"Vzz_1e21_V_per_m2": -10.4, "asymmetry": 0.05, "isotope": "105Pd", "quadrupole_coupling_size_MHz": 167, "highest_NQR_line_MHz": 50.0}}}, "ground_state": {"method": "r²SCAN", "program": "our DFT code", "energy_above_hull_meV_per_atom": 1, "magnetic_order": "none"}, "notes_on_the_results": {"notes": ["In 10²¹ V/m², Vzz comes out as under 0.005 in size at Y1. That isn't given as a value, since it changes much with the k-points.", "At La, a coarser mesh of k-points changes the gradient by 8%.", "The gradient at Pd1, Pd2, Pd3, Pd4 and Pd5 is what is left of large parts that cancel. In our repeats of gradients over 0.3 × 10²¹ V/m² that passed our other checks, our DFT code's and VASP's sizes differed by over a quarter at 3 of 36 sites of Pd and 12 of 55 of Pt.", "At Y2, Pd1, Pd2, Pd3, Pd4 and Pd5, a coarser mesh of k-points may change the gradient by up to a quarter, or by 0.04 × 10²¹ V/m² where it is small.", "At Y2 the asymmetry comes out as 0.00. Only Vzz is given as a value, and it shows only that the gradient is near zero, since in a metal so small a one may be mostly the k-mesh's noise."]}, "run_times": {"this_property": ["Our DFT code, r²SCAN single point with electric field gradients (16 atoms, 676 k-points): 34 s on 16 vCPUs (Intel Xeon).", "Our DFT code, r²SCAN single point with electric field gradients (16 atoms, 288 k-points): 61 s on 4 vCPUs (Intel Xeon).", "Together these used 13 vCPU-minutes."]}}